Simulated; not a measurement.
{"formula": "CsCuOsBr6", "space_group": "P312", "property": "relaxed structure and formation energy", "method": {"name": "r²SCAN+rVV10", "program": "dft"}, "notes": ["A learned potential took the relaxation's first steps, and DFT finished it. No distortion of lower symmetry was looked for, except any that an order of spins or orbitals brings, so the crystal may be unstable against one.", "The values with spin–orbit coupling rest on a further run, with no atom moved and the spins started along c. All the others leave it out.", "The hull is built from a list of measured and predicted phases of these elements, in the same method. Most of those were relaxed by a learned potential and then loosely by DFT, which in a few left the potential's cell as it was.", "In our tests the cohesive energies of 22 transition metals missed by 0.4 eV per atom on average, and a compound carries its elements' errors in proportion.", "The formation energy is relative to bcc Cs, fcc Cu, hcp Os and solid Br₂.", "Our list of phases has no other structure of this formula, so none was compared.", "r²SCAN binds monovalent Cu in halides too weakly against divalent Cu and the metal, by 0.3 to 0.5 eV for each Cu atom in our tests against measurement. So it makes the real CuCl, CuBr and CuI unstable, and halides with less Cu too stable.", "Without a U, the gap in r²SCAN+rVV10 of a compound with moments on an open d shell can be several times too narrow.", "The magnetic orders were compared without spin–orbit coupling, which is strong on Os, and can change which is lowest.", "r²SCAN+rVV10 can choose the wrong magnetic order, or give one to a crystal that really has none."], "caution": "Some of these results are doubtful; see the notes after them.", "values": {"formation_energy_eV_per_atom": -0.624, "energy_above_hull_meV_per_atom": 116, "cohesive_energy_eV_per_atom": 3.11, "band_gap_eV": 0.07, "gap_is_direct": false, "least_direct_gap_eV": 0.09, "density_g_per_cm3": 4.73, "volume_Å3_per_atom": 33.79, "magnetic_order": "ferromagnetic", "kind_of_order_is_decided_in_this_method": false, "net_moment_μB_per_formula_unit": 2.0, "formation_energy_with_spin_orbit_eV_per_atom": -0.631, "band_gap_with_spin_orbit_eV": 0.0, "dimensions_of_bonding": 3, "is_polar": false, "nearest_neighbours_Å": {"Os–Br": 2.49, "Cu–Br": 2.59, "Cs–Br": 3.55}, "neighbours": {"Cs": "6 Br at 3.55 Å", "Cu": "6 Br at 2.59 Å [CuBr₆ octahedron, angles 82 to 93°]", "Os": "6 Br at 2.49 Å [OsBr₆ octahedron, angles 86 to 93°]", "Br": "1 Os at 2.49 Å, 1 Cu at 2.59 Å (Os–Br–Cu 96°) and 1 Cs at 3.55 Å"}, "shortest_distances_of_other_pairs_Å": {"Cu–Os": 3.79}, "lowest_mixture_of_other_formulas": [{"formula": "Cs2OsBr6", "space_group": "I4/mmm", "share_of_atoms": 0.5, "formation_energy_eV_per_atom": -1.138, "structure_is_by_analogy": true}, {"formula": "CuBr2", "space_group": "C2/m", "share_of_atoms": 0.333, "formation_energy_eV_per_atom": -0.422, "structure_is_from": "the Materials Project"}, {"formula": "OsBr4", "space_group": "Cmmm", "share_of_atoms": 0.139, "formation_energy_eV_per_atom": -0.218, "structure_is_by_analogy": true}, {"formula": "Os", "share_of_atoms": 0.028}], "energy_above_that_mixture_meV_per_atom": 116}, "structure": {"cell": {"a": 6.558, "c": 8.165}, "sites": [["Cs", "1a", 0, 0, 0], ["Cu", "1d", "1/3", "2/3", 0.5], ["Os", "1f", "2/3", "1/3", 0.5], ["Br", "6l", 0.3639, 0.0123, 0.6732]], "relaxed_in": "r²SCAN+rVV10", "before_relaxation": {"source": "a calculated one from the Alexandria database", "space_group": "P312", "cell": {"a": 6.756, "c": 8.241}, "sites": [["Cs", "1a", 0, 0, 0], ["Cu", "1d", "1/3", "2/3", 0.5], ["Os", "1f", "2/3", "1/3", 0.5], ["Br", "6l", 0.3722, 0.016, 0.672]]}}, "notes_on_the_results": {"notes": ["Another state ties with parallel spins, which are shown by convention.", "Through its 6 Br, Cu shares edges with 3 Os. Through its 6 Br, Os shares edges with 3 Cu. That count leaves out Cs.", "The magnetic order is undecided, since the lowest states are too close to rank with confidence.", "The band gap is indirect, from a point near k = (0.66, −0.32, 0.11) to a point near k = (0.22, 0.22, 0.02). At their nearest, the two edges' k-points lie 0.23 Å⁻¹ apart. Both edges of the gap belong to the minority spin. The least direct gap within one spin lies at a point near k = (0.66, −0.32, 0.07). Here k is in the reciprocal axes of the conventional cell.", "With spin–orbit coupling it has no gap, as the valence and conduction bands, of both spins together, overlap by at least 0.07 eV."], "on_the_method": {"known_error": "On compounds with a large volume per atom in our tests, it missed measured formation enthalpies by 0.06 eV per atom and volumes by 1.7% on average. Its competing phases and elements may have used any of our builds. Put on one zero, their energies agreed within 0.13 meV per atom in nine of ten, but about one magnetic run in fifty ended in another state."}}, "run_times": {"relaxation_and_ground_state": ["The learned potential PET-MAD, first guess at the structure, which DFT may not use (9 atoms): 14 s on 4 vCPUs (AMD EPYC).", "r²SCAN+rVV10 single point, 9 runs (9 atoms): from 11 s (81 k-points, light settings) to 52 s (48 k-points, spin-polarised, light settings) on 4 vCPUs (Intel Xeon), summing to 4.2 min.", "r²SCAN+rVV10 single point, 10 runs (spin-polarised): from 6 s (18 atoms, 50 k-points, light settings) to 95 s (18 atoms, 192 k-points) on 16 vCPUs, summing to 5.4 min.", "r²SCAN+rVV10 relaxation, 4 runs (spin-polarised): from 27 s (9 atoms, 150 k-points, 2 steps) to 49 s (18 atoms, 36 k-points, 5 steps) on 16 vCPUs (Intel Xeon), summing to 2.4 min.", "r²SCAN+rVV10 single point (18 atoms, 50 k-points, spin-polarised, light settings): 48 s on 16 vCPUs (Intel Xeon).", "r²SCAN+rVV10 single point, 2 runs (9 atoms, 48 k-points, spin-polarised, light settings): 1.7 to 1.9 min each on 4 vCPUs (Intel Xeon).", "r²SCAN+rVV10 single point with band energies, 3 runs (9 atoms, 384 k-points, spin-polarised): from 9 s (bands at 37 k-points) to 27 s (bands at 57 k-points) on 16 vCPUs, summing to 47 s.", "r²SCAN+rVV10 single point with band energies (9 atoms, 48 k-points, bands at 19 k-points, spin-polarised): 31 s on 4 vCPUs (Intel Xeon).", "r²SCAN+rVV10+SOC single point with band energies, 2 runs (9 atoms, 48 k-points): 24 s (bands at 19 k-points) and 30 s (with a search for the band edges over many further k-points) on 16 vCPUs (Intel Xeon).", "Together these used 3.3 vCPU-hours."]}}